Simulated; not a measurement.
{"formula": "RbAcPdO3", "space_group": "C2/m", "property": "band gap", "method": {"name": "HSE06, without phonons or spin–orbit coupling, but for the values that name the coupling", "program": "dft", "known_error": "We have no test on such crystals, and in our tests on nine compounds of Pd, Pt or Ir without moments, none an oxide, fluoride or chloride, HSE06 missed the measured gap by 0.3 eV on average, either way."}, "notes": ["HSE06's band edges were sought on its k-mesh, at points where the ground state's bands lie at or near their edges, and where its own levels pointed to a narrower gap. So a place that symmetry doesn't fix is usually taken from those bands, and is only rough.", "The change that spin–orbit coupling makes to the gap is from HSE06 made self-consistent with it.", "Coordinates of k are in the reciprocal axes of the conventional cell."], "values": {"band_gap_eV": 1.92, "gap_type": "indirect", "valence_top_at": "near k = (0.05, 0.48, 0)", "conduction_bottom_at": "zone-boundary point k = (1, 0, 0)", "least_direct_gap_eV": 2.45, "least_direct_gap_at": "zone-boundary point k = (1, 0, 0)", "band_gap_with_spin_orbit_eV": 1.92, "least_direct_gap_with_spin_orbit_eV": 2.44}, "structure": {"cell": {"a": 13.871, "b": 4.051, "c": 7.907, "beta": 106.02}, "sites": [["Rb", "4i", 0.1381, 0, 0.0633], ["Pd", "4i", 0.4927, 0, 0.72], ["Ac", "4i", 0.1503, 0, 0.5848], ["O", "4i", 0.0072, 0, 0.3092], ["O", "4i", 0.3371, 0, 0.6315], ["O", "4i", 0.3538, 0, 0.2171]], "relaxed_in": "r²SCAN", "starting_structure": "a calculated one from the Alexandria database"}, "ground_state": {"method": "r²SCAN", "program": "dft", "energy_above_hull_meV_per_atom": 0, "band_gap_eV": 0.51, "band_gap_with_spin_orbit_eV": 0.52, "magnetic_order": "none"}, "run_times": {"this_property": ["HSE06 single point with band energies (12 atoms, 80 k-points, bands at 5 k-points): 48 s on 32 vCPUs (Intel Xeon).", "HSE06 single point with band energies (12 atoms, 16 k-points, bands at 1 k-point): 24 s on 16 vCPUs (Intel Xeon).", "HSE06+SOC single point with band energies (12 atoms, 16 k-points, bands at 1 k-point): 4.0 min on 32 vCPUs (Intel Xeon).", "Together these used 2.7 vCPU-hours."]}}